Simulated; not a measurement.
{"formula": "Cs2RbCrCl6", "space_group": "Fm-3m", "property": "Bader charges", "method": {"name": "r²SCAN+U+rVV10 (U = 1 eV on Cr), with Bader's analysis of the density", "program": "our DFT code", "known_error": "In our tests on over 100 crystals, our DFT code's and VASP's mean charges of an element differed by 0.01 e in the median, and by about 0.3 e at most, in perchlorates, where our DFT code's match a calculation with all the electrons."}, "notes": ["A Bader charge is not an oxidation state: in a salt it's usually smaller, and in an alloy it also counts how the atoms share the space.", "Our own script averages the atoms' charges, and gives any maximum of the density on a bond between two like atoms of a non-metal or metalloid to those atoms.", "The remaining notes are on the crystal's structure and ground state.", "In our tests on five chlorides and bromides, the gap in r²SCAN with a U was up to 1.5 eV too narrow.", "r²SCAN+U+rVV10 can choose the wrong magnetic order, or give one to a crystal that really has none."], "values": {"mean_charges_e": {"Cs": 0.89, "Rb": 0.85, "Cr": 1.68, "Cl": -0.72}, "mean_basin_volumes_Å3": {"Cs": 40.6, "Rb": 24.7, "Cr": 9.0, "Cl": 32.7}}, "structure": {"cell": {"a": 10.765}, "sites": [["Cs", "8c", 0.25, 0.25, 0.25], ["Rb", "4a", 0, 0, 0], ["Cr", "4b", 0.5, 0.5, 0.5], ["Cl", "24e", 0.2816, 0, 0]], "relaxed_in": "r²SCAN+U+rVV10 (U = 1 eV on Cr)", "starting_structure": "a calculated one from the Alexandria database"}, "ground_state": {"method": "r²SCAN+U+rVV10", "program": "our DFT code", "energy_above_hull_meV_per_atom": 11, "magnetic_order": "antiferromagnetic"}, "notes_on_the_results": {"notes": ["The remaining notes are on the crystal's structure and ground state.", "The spins lie 7.6 Å or more apart and hardly couple, so they would be paramagnetic at all but the lowest temperatures."]}, "run_times": {"this_property": ["Our DFT code, r²SCAN+U+rVV10 single point with Bader charges (20 atoms, 64 k-points, spin-polarised): 28 s on 16 vCPUs (Intel Xeon)."]}}